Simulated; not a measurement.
{"formula": "CdMn7O12", "space_group": "Im-3", "property": "magnetocrystalline anisotropy and orbital moments", "method": {"name": "r²SCAN with spin–orbit coupling, by second variation with a local stand-in for r²SCAN's exchange–correlation kernel in the spins' response", "program": "dft", "known_error": "On 20 ferromagnetic metals in our tests, given their measured structures and orders, it had the measured easy direction for 15 and the anisotropy constant within a factor of two for 10, but another order can reverse its sign."}, "notes": ["These values belong to the calculated collinear order, which may well not be the real one, and another order would have others.", "The finest k-mesh has 216 points, with 117 empty bands and a smearing of 0.1 eV.", "By its cubic symmetry the crystal has no anisotropy of second order.", "An element's sites are numbered as they come in the structure.", "The remaining notes are on the crystal's structure and ground state.", "r²SCAN+U can choose the wrong magnetic order, or give one to a crystal that really has none."], "caution": "The crystal's structure or ground state is in some doubt; see the notes after the results.", "structure": {"cell": {"a": 7.386}, "sites": [["Cd", "2a", 0, 0, 0], ["Mn", "6b", 0, 0.5, 0.5], ["Mn", "8c", 0.25, 0.25, 0.25], ["O", "24g", 0, 0.1786, 0.3097]], "relaxed_in": "r²SCAN+U (U = 1.7 eV on Mn)", "starting_structure": "a calculated one from the Materials Project"}, "values": {"anisotropy_constant_MJ_per_m3": null}, "ground_state": {"method": "r²SCAN+U", "program": "dft", "energy_above_hull_meV_per_atom": 30, "magnetic_order": "ferromagnetic", "kind_of_order_is_decided_in_this_method": false}, "notes_on_the_results": {"notes": ["None of the figures below is given as a value, since it is an oxide or a halide that comes out as a metal, which is often false and then spoils the anisotropy.", "Spin–orbit coupling is added to the collinear state by second variation. In r²SCAN the spin moments within atomic spheres are Mn2 3.23, Mn1 3.37 μB. This calculation leaves out the U, so its moments and gap differ from the ground state's. The net spin moment gives μ₀M = 1.56 T.", "Orbital moments within atomic spheres, in second variation, with the spins along a, and positive where parallel to the atom's spin: Mn2 −0.014; Mn1 −0.009 μB.", "The remaining notes are on the crystal's structure and ground state.", "The crystal's relaxation began in space group R-3 with 20 atoms in the primitive cell, and ended within 0.03 Å of the higher symmetry of space group Im-3.", "The Mn ions lie on a symmetry axis and, by a rough count from the net moment, may have their d level partly filled, and no run started from a Jahn–Teller distortion that alternates from ion to ion. So r²SCAN+U could have missed a gap that needs such a distortion, or an order of the orbitals or charges.", "The ground state's Fermi level lies about 1.0 eV above a gap of about 0.4 eV, with 3 electrons between them for every 20 atoms.", "The crystal comes out as a metal with its U, which suits insulators: a U favours moments, and an order of charges or orbitals that would open a gap can be missed."]}, "run_times": {"this_property": ["r²SCAN single point with force-theorem magnetic anisotropy (20 atoms, 6×6×6 k-mesh, spin-polarised): 28 s on 16 vCPUs (AMD EPYC)."]}}